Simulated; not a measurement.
{"formula": "Rb3NaPd2As2", "space_group": "Pm", "property": "band gap", "method": {"name": "HSE06, without phonons or spin–orbit coupling", "program": "dft", "known_error": "In our tests HSE06 closed several narrow gaps, of up to 0.3 eV, and an optical one of 0.75 eV. A zero can also be false where the real crystal has a lower symmetry."}, "caution": "Some of these results are doubtful; see the notes after them.", "structure": {"cell": {"a": 6.22, "b": 5.749, "c": 6.69, "beta": 104.92}, "sites": [["Rb", "1a", 0, 0, 0], ["Rb", "1a", 0.37, 0, 0.6777], ["Rb", "1b", 0.092, 0.5, 0.3476], ["Na", "1b", 0.7018, 0.5, 0.6236], ["Pd", "2c", 0.5481, 0.2477, 0.213], ["As", "1a", 0.8049, 0, 0.455], ["As", "1b", 0.3896, 0.5, 0.9263]], "relaxed_in": "r²SCAN+rVV10", "starting_structure": "a calculated one from the Open Quantum Materials Database"}, "values": {"band_gap_eV": 0.0, "sizes_of_the_largest_moments_within_atomic_spheres_μB": {"As": 0.14, "Pd": 0.13}}, "ground_state": {"method": "r²SCAN+rVV10", "program": "dft", "energy_above_hull_meV_per_atom": 52, "band_gap_eV": 0.0, "magnetic_order": "ferromagnetic", "kind_of_order_is_decided_in_this_method": false}, "notes_on_the_results": {"notes": ["Neither spin has a gap at the Fermi level in HSE06.", "HSE06's run for the gap ends with other moments than the ground state's: the net moment per formula unit goes from 0.44 to 1.02 μB.", "The remaining notes are on the crystal's structure and ground state.", "The magnetic order is undecided, since the lowest states are too close to rank with confidence. DFT often gives a metal weak moments that the real one lacks, so this one's may not be real."]}, "run_times": {"this_property": ["HSE06 single point with band energies (8 atoms, 80 k-points, bands at 9 k-points, spin-polarised): 1.8 min on 16 vCPUs (Intel Xeon)."]}}